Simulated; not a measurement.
{"material": "AuSn on AlGaSb₂(001)", "family": "metallic compounds on III–V and II–VI semiconductors", "design": {"semiconductor": "AlGaSb2", "face": "(001)", "contact": "AuSn"}, "name": "AuSn on AlGaSb₂(001)", "semiconductor": "AlGaSb2", "semiconductor_face": "(001)", "contact": "AuSn", "contact_structure": "relaxed from COD 1510301", "contact_space_group": "P6_3/mmc", "spin": "none, so any magnetic order is left out", "terminating_element": null, "segregated_element": null, "method": "Periodic cells of alternating semiconductor and contact, each with two interfaces and its own orientation of the contact, which takes the strain. The learned potential PET-MAD chose each cell's endings and arrangement. Our DFT code then relaxed all but the semiconductor's middle in r²SCAN (PAW, 480 eV). That build's own runs of the bulk crystals set its energies and levels against tables of the crystals' lattices, energies of formation and HSE06 band edges. Those tables and the comparison with measurements were made beforehand, with older builds of our DFT code. The potential searched cell 2 twice, on slabs with 6 and with 12 Å of the contact, and the first structure was kept unless the second was over 0.02 J/m² lower by that potential. A barrier joins r²SCAN's Fermi level to the bulk's HSE06 band edges through the electrostatic potential in that middle, with spin–orbit coupling in the valence edge. It and the interface energy are means of the cell's two interfaces. The interface energy is against the bulk semiconductor and the strained contact, whose strain energy is the learned potential's, at the chemical potentials given, which are in the middle of any range that is left free, and against the pure element for any added atoms. That with no reservoir has each cell at the potentials that favour it least, of those that the two crystals allow with the difference between the two mixed elements held as given. A relaxation has settled once its forces are under 0.12 eV/Å and the next step promises under 0.03 eV, or once they are under 0.35 eV/Å and two steps have gained under 0.03 eV.", "check_against_measurements": {"summary": "This method failed its comparison with measurements on such contacts. Against 47 published barriers of cleanly laid contacts on III–V crystals, nearly all pure metals and two on an antimony-covered face, it was 0.30 eV off (root mean square), and 0.19 eV too low on average. The difference between two contacts on one crystal was 0.22 eV off, which is worse than the 0.17 eV of predicting none, though the difference between two semiconductors under one metal did beat that. These compounds, the ordered alloys and interface energies are unchecked. So these values are this method's, and aren't known to be a real contact's.", "properties": {}}, "notes": ["every interface is clean and at 0 K; the search lets the outer 3 to 4 Å of each crystal mix, which for a reactive metal can take up most or all of the contact, as that may be only 11 Å thick", "the search is short and can miss the lowest arrangement, and the barriers have no image lowering or band bending", "the k-mesh is shifted to leave out the zone's centre, so states at a band's very edge aren't sampled; a negative barrier means that the Fermi level lies in the band, and its size is rough", "VASP supplied the band edges' small steps from the k-mesh to the true extrema, and the spin–orbit shift", "the two mixed elements' chemical potentials differ as the energies of formation of AlSb and GaSb do, or as nearly as the contact allows", "AlGaSb₂ is an ordered crystal, which stands for the alloy with equal parts", "a parent compound's calculated gap is 0.2 to 0.4 eV too narrow, so this crystal's is probably narrower than the real alloy's"], "caution": "Some of these results are doubtful; see the notes after them.", "electron_barrier_eV": 0.62, "hole_barrier_eV": 0.23, "hse06_band_gap_eV": 0.85, "interface_energy_J_per_m2": 0.46, "interface_energy_with_no_reservoir_J_per_m2": 0.58, "values_are": "means over the cells", "cells_without_a_result": 0, "barrier_standard_error_eV": 0.1, "barrier_standard_error_is": "from the 0.14 eV by which such a contact's cells usually scatter", "chemical_potentials_against_the_elements_eV": {"Al": -0.3, "Ga": -0.23, "Sb": -0.23, "Au": -0.19, "Sn": -0.19}, "cells": [{"contact_face": "(10-11)", "contact_strains_percent": [0.1, -3.3], "area_angstrom2": 114.0, "formula": "Al30Au32Ga30Sb54Sn32", "electron_barrier_eV": 0.57, "hole_barrier_eV": 0.28, "interface_energy_J_per_m2": 0.47, "rough_electron_barriers_at_the_semiconductors_upper_and_lower_faces_from_the_field_in_its_middle_eV": [0.48, 0.66], "k_mesh": [4, 2, 1], "largest_force_eV_per_angstrom": 0.061, "relaxation_settled": true, "thickest_mixed_layer_angstrom": 0.3, "contact_atoms": 64, "contact_atoms_over_3.6_angstrom_from_the_semiconductors": 38, "structure_from_the_learned_potential": {"lattice_angstrom": [[8.716, 0.0, 0.0], [0.0, 13.075, 0.0], [-0.927, 3.135, 42.12]], "species": ["Sn", "Sn", "Sn", "Sn", "Au", "Au", "Au", "Au", "Sn", "Sn", "Sn", "Sn", "Au", "Au", "Sn", "Sn", "Au", "Au", "Sn", "Sn", "Ga", "Ga", "Ga", "Ga", "Ga", "Ga", "Sb", "Sb", "Sb", "Sb", "Sb", "Sb", "Al", "Al", "Al", "Al", "Al", "Al", "Sb", "Sb", "Sb", "Sb", "Sb", "Sb", "Ga", "Ga", "Ga", "Ga", "Ga", "Ga", "Sb", "Sb", "Sb", "Sb", "Sb", "Sb", "Al", "Al", "Al", "Al", "Al", "Al", "Sb", "Sb", "Sb", "Sb", "Sb", "Sb", "Ga", "Ga", "Ga", "Ga", "Ga", "Ga", "Sb", "Sb", "Sb", "Sb", "Sb", "Sb", "Al", "Al", "Al", "Al", "Al", "Al", "Sb", "Sb", "Sb", "Sb", "Sb", "Sb", "Ga", "Ga", "Ga", "Ga", "Ga", "Ga", "Sb", "Sb", "Sb", "Sb", "Sb", "Sb", "Al", "Al", "Al", "Al", "Al", "Al", "Sb", "Sb", "Sb", "Sb", "Sb", "Sb", "Ga", "Ga", "Ga", "Ga", "Ga", "Ga", "Sb", "Sb", "Sb", "Sb", "Sb", "Sb", "Al", "Al", "Au", "Au", "Al", "Al", "Al", "Al", "Au", "Au", "Au", "Au", "Sn", "Sn", "Au", "Au", "Sn", "Sn", "Sn", "Sn", "Sn", "Sn", "Au", "Au", "Au", "Au", "Sn", "Sn", "Sn", "Sn", "Au", "Au", "Au", "Au", "Sn", "Sn", "Sn", "Sn", "Au", "Au", "Au", "Au", "Sn", "Sn", "Sn", "Sn", "Au", "Au", "Au", "Au"], "cartesian_positions_angstrom": [[3.098, 10.798, -18.937], [7.456, 10.798, -18.937], [0.92, 4.17, -18.887], [5.279, 4.17, -18.887], [1.009, 6.639, -17.55], [5.367, 6.639, -17.55], [3.037, 0.064, -17.348], [7.396, 0.064, -17.348], [1.021, 9.142, -16.39], [5.38, 9.142, -16.391], [7.368, 2.637, -16.254], [3.01, 2.637, -16.254], [5.212, 4.316, -15.942], [0.854, 4.316, -15.942], [0.901, 12.513, -15.673], [5.259, 12.513, -15.673], [3.168, 10.651, -15.815], [7.526, 10.652, -15.816], [7.538, 6.236, -15.684], [3.18, 6.236, -15.684], [8.097, 8.569, -14.118], [3.738, 8.569, -14.118], [4.596, 3.425, -13.617], [0.238, 3.425, -13.617], [4.593, 0.915, -13.519], [0.234, 0.915, -13.519], [1.694, 8.718, -12.442], [6.052, 8.718, -12.442], [2.385, 4.307, -12.295], [6.743, 4.307, -12.295], [2.41, 0.06, -12.214], [6.768, 0.06, -12.214], [2.1, 6.564, -10.865], [6.459, 6.564, -10.865], [2.12, 10.858, -10.848], [6.478, 10.858, -10.848], [2.308, 2.206, -10.642], [6.666, 2.206, -10.642], [4.295, 6.537, -9.286], [8.653, 6.537, -9.286], [4.31, 10.882, -9.276], [8.668, 10.882, -9.276], [0.115, 2.19, -9.138], [4.473, 2.19, -9.137], [-0.002, -0.025, -7.691], [8.713, 4.39, -7.683], [8.716, 8.709, -7.717], [4.356, -0.025, -7.691], [4.355, 4.39, -7.683], [4.357, 8.709, -7.717], [6.537, 13.075, -6.152], [6.537, 4.358, -6.152], [6.537, 8.716, -6.152], [2.179, 0.0, -6.152], [2.179, 4.358, -6.152], [2.179, 8.716, -6.152], [6.537, 10.896, -4.608], [6.537, 2.179, -4.608], [6.537, 6.537, -4.608], [2.179, 10.896, -4.608], [2.179, 2.179, -4.608], [2.179, 6.537, -4.608], [0.0, 10.896, -3.064], [8.716, 2.179, -3.064], [8.716, 6.537, -3.064], [4.358, 10.896, -3.064], [4.358, 2.179, -3.064], [4.358, 6.537, -3.064], [0.0, 0.0, -1.532], [8.716, 4.358, -1.532], [8.716, 8.716, -1.532], [4.358, 0.0, -1.532], [4.358, 4.358, -1.532], [4.358, 8.716, -1.532], [6.537, 13.075, 0.0], [6.537, 4.358, 0.0], [6.537, 8.716, 0.0], [2.179, 0.0, 0.0], [2.179, 4.358, 0.0], [2.179, 8.716, 0.0], [6.537, 10.896, 1.544], [6.537, 2.179, 1.544], [6.537, 6.537, 1.544], [2.179, 10.896, 1.544], [2.179, 2.179, 1.544], [2.179, 6.537, 1.544], [0.0, 10.896, 3.088], [8.716, 2.179, 3.088], [8.716, 6.537, 3.088], [4.358, 10.896, 3.088], [4.358, 2.179, 3.088], [4.358, 6.537, 3.088], [0.0, 0.0, 4.62], [8.716, 4.358, 4.62], [8.716, 8.716, 4.62], [4.358, 0.0, 4.62], [4.358, 4.358, 4.62], [4.358, 8.716, 4.62], [6.537, 13.075, 6.152], [6.537, 4.358, 6.152], [6.537, 8.716, 6.152], [2.179, 0.0, 6.152], [2.179, 4.358, 6.152], [2.179, 8.716, 6.152], [6.534, 10.907, 7.719], [6.534, 2.164, 7.683], [6.533, 6.542, 7.671], [2.175, 10.907, 7.72], [2.176, 2.164, 7.683], [2.175, 6.542, 7.671], [4.354, 6.583, 9.205], [8.712, 6.583, 9.205], [4.355, 2.078, 9.222], [8.713, 2.078, 9.222], [4.355, 10.933, 9.279], [8.712, 10.932, 9.279], [4.352, 4.317, 10.589], [8.71, 4.317, 10.588], [8.712, 8.742, 10.793], [4.353, 8.742, 10.793], [8.715, 13.067, 10.922], [4.356, 13.067, 10.922], [6.53, 4.424, 12.18], [2.172, 4.424, 12.18], [6.533, 8.75, 12.32], [2.175, 8.749, 12.321], [6.536, 0.031, 12.489], [2.177, 0.032, 12.49], [6.533, 6.542, 13.795], [2.175, 6.542, 13.796], [8.707, 3.485, 13.836], [4.349, 3.485, 13.836], [2.184, 10.855, 13.957], [6.542, 10.855, 13.957], [2.168, 2.183, 14.142], [6.527, 2.183, 14.142], [8.713, 6.262, 15.09], [4.355, 6.262, 15.09], [0.004, 10.582, 15.283], [4.363, 10.582, 15.283], [4.356, 13.043, 16.51], [-0.002, 13.043, 16.51], [2.172, 1.792, 16.66], [6.531, 1.792, 16.66], [8.71, 3.498, 16.621], [4.352, 3.498, 16.621], [6.535, 6.992, 16.725], [2.177, 6.993, 16.725], [2.184, 9.919, 16.839], [6.542, 9.919, 16.839], [4.354, 5.945, 18.126], [8.712, 5.945, 18.125], [2.18, 12.452, 18.284], [6.538, 12.452, 18.284], [0.009, 8.276, 19.616], [4.367, 8.276, 19.616], [2.16, 1.886, 19.55], [6.518, 1.886, 19.55], [2.185, 10.064, 19.717], [6.544, 10.064, 19.717], [4.343, 3.677, 19.83], [-0.015, 3.677, 19.83], [0.005, 11.902, 20.046], [4.364, 11.902, 20.046], [2.168, 5.402, 20.009], [6.526, 5.402, 20.009], [4.335, 1.352, 21.343], [-0.023, 1.352, 21.343], [6.545, 7.819, 21.426], [2.187, 7.819, 21.426], [2.207, 10.281, 22.738], [6.565, 10.281, 22.738], [4.31, 3.69, 22.922], [-0.049, 3.69, 22.922], [4.342, 12.103, 22.911], [-0.016, 12.103, 22.911], [6.514, 5.487, 22.99], [2.156, 5.487, 22.99]]}, "structure_relaxed_in_r2scan": {"lattice_angstrom": [[8.716, 0.0, 0.0], [0.0, 13.075, 0.0], [-0.883, 3.088, 42.088]], "species": ["Sn", "Sn", "Sn", "Sn", "Au", "Au", "Au", "Au", "Sn", "Sn", "Sn", "Sn", "Au", "Au", "Sn", "Sn", "Au", "Au", "Sn", "Sn", "Ga", "Ga", "Ga", "Ga", "Ga", "Ga", "Sb", "Sb", "Sb", "Sb", "Sb", "Sb", "Al", "Al", "Al", "Al", "Al", "Al", "Sb", "Sb", "Sb", "Sb", "Sb", "Sb", "Ga", "Ga", "Ga", "Ga", "Ga", "Ga", "Sb", "Sb", "Sb", "Sb", "Sb", "Sb", "Al", "Al", "Al", "Al", "Al", "Al", "Sb", "Sb", "Sb", "Sb", "Sb", "Sb", "Ga", "Ga", "Ga", "Ga", "Ga", "Ga", "Sb", "Sb", "Sb", "Sb", "Sb", "Sb", "Al", "Al", "Al", "Al", "Al", "Al", "Sb", "Sb", "Sb", "Sb", "Sb", "Sb", "Ga", "Ga", "Ga", "Ga", "Ga", "Ga", "Sb", "Sb", "Sb", "Sb", "Sb", "Sb", "Al", "Al", "Al", "Al", "Al", "Al", "Sb", "Sb", "Sb", "Sb", "Sb", "Sb", "Ga", "Ga", "Ga", "Ga", "Ga", "Ga", "Sb", "Sb", "Sb", "Sb", "Sb", "Sb", "Al", "Al", "Au", "Au", "Al", "Al", "Al", "Al", "Au", "Au", "Au", "Au", "Sn", "Sn", "Au", "Au", "Sn", "Sn", "Sn", "Sn", "Sn", "Sn", "Au", "Au", "Au", "Au", "Sn", "Sn", "Sn", "Sn", "Au", "Au", "Au", "Au", "Sn", "Sn", "Sn", "Sn", "Au", "Au", "Au", "Au", "Sn", "Sn", "Sn", "Sn", "Au", "Au", "Au", "Au"], "cartesian_positions_angstrom": [[3.104, 10.803, -18.966], [7.462, 10.803, -18.966], [0.88, 4.174, -18.894], [5.238, 4.174, -18.894], [0.978, 6.656, -17.56], [5.336, 6.656, -17.56], [3.043, 0.079, -17.392], [7.401, 0.079, -17.392], [0.994, 9.162, -16.306], [5.353, 9.162, -16.306], [7.291, 2.65, -16.289], [2.933, 2.65, -16.289], [5.139, 4.333, -15.995], [0.781, 4.333, -15.995], [0.898, 12.534, -15.725], [5.256, 12.534, -15.725], [3.14, 10.712, -15.783], [7.498, 10.712, -15.783], [7.491, 6.233, -15.678], [3.133, 6.233, -15.678], [8.115, 8.544, -14.115], [3.757, 8.544, -14.115], [4.607, 3.434, -13.659], [0.249, 3.434, -13.659], [4.594, 0.914, -13.513], [0.236, 0.914, -13.513], [1.715, 8.716, -12.43], [6.073, 8.716, -12.43], [2.397, 4.291, -12.306], [6.755, 4.291, -12.306], [2.412, 0.033, -12.227], [6.77, 0.033, -12.227], [2.12, 6.552, -10.858], [6.478, 6.552, -10.859], [2.142, 10.848, -10.819], [6.5, 10.848, -10.819], [2.312, 2.193, -10.649], [6.67, 2.193, -10.649], [4.309, 6.534, -9.275], [8.668, 6.534, -9.275], [4.327, 10.878, -9.25], [8.685, 10.878, -9.25], [0.114, 2.181, -9.136], [4.472, 2.181, -9.136], [0.001, -0.027, -7.68], [8.718, 4.386, -7.68], [8.718, 8.703, -7.705], [4.359, -0.027, -7.68], [4.36, 4.386, -7.68], [4.36, 8.703, -7.705], [6.537, 13.075, -6.152], [6.537, 4.358, -6.152], [6.537, 8.716, -6.152], [2.179, 0.0, -6.152], [2.179, 4.358, -6.152], [2.179, 8.716, -6.152], [6.537, 10.896, -4.608], [6.537, 2.179, -4.608], [6.537, 6.537, -4.608], [2.179, 10.896, -4.608], [2.179, 2.179, -4.608], [2.179, 6.537, -4.608], [0.0, 10.896, -3.064], [8.716, 2.179, -3.064], [8.716, 6.537, -3.064], [4.358, 10.896, -3.064], [4.358, 2.179, -3.064], [4.358, 6.537, -3.064], [0.0, 0.0, -1.532], [8.716, 4.358, -1.532], [8.716, 8.716, -1.532], [4.358, 0.0, -1.532], [4.358, 4.358, -1.532], [4.358, 8.716, -1.532], [6.537, 13.075, 0.0], [6.537, 4.358, 0.0], [6.537, 8.716, 0.0], [2.179, 0.0, 0.0], [2.179, 4.358, 0.0], [2.179, 8.716, 0.0], [6.537, 10.896, 1.544], [6.537, 2.179, 1.544], [6.537, 6.537, 1.544], [2.179, 10.896, 1.544], [2.179, 2.179, 1.544], [2.179, 6.537, 1.544], [0.0, 10.896, 3.088], [8.716, 2.179, 3.088], [8.716, 6.537, 3.088], [4.358, 10.896, 3.088], [4.358, 2.179, 3.088], [4.358, 6.537, 3.088], [0.0, 0.0, 4.62], [8.716, 4.358, 4.62], [8.716, 8.716, 4.62], [4.358, 0.0, 4.62], [4.358, 4.358, 4.62], [4.358, 8.716, 4.62], [6.537, 13.075, 6.152], [6.537, 4.358, 6.152], [6.537, 8.716, 6.152], [2.179, 0.0, 6.152], [2.179, 4.358, 6.152], [2.179, 8.716, 6.152], [6.532, 10.905, 7.73], [6.534, 2.167, 7.698], [6.532, 6.544, 7.685], [2.174, 10.905, 7.73], [2.176, 2.167, 7.698], [2.174, 6.544, 7.685], [4.352, 6.598, 9.224], [8.71, 6.598, 9.224], [4.354, 2.087, 9.248], [8.712, 2.087, 9.248], [4.351, 10.933, 9.296], [8.71, 10.933, 9.296], [4.352, 4.333, 10.612], [8.71, 4.333, 10.612], [8.707, 8.75, 10.82], [4.349, 8.75, 10.82], [8.708, 13.066, 10.938], [4.35, 13.066, 10.938], [6.532, 4.42, 12.2], [2.174, 4.42, 12.2], [6.527, 8.764, 12.338], [2.169, 8.764, 12.338], [6.526, 0.027, 12.499], [2.168, 0.028, 12.499], [6.526, 6.552, 13.815], [2.168, 6.552, 13.815], [8.712, 3.47, 13.844], [4.354, 3.469, 13.844], [2.178, 10.866, 14.022], [6.536, 10.866, 14.022], [2.174, 2.17, 14.163], [6.532, 2.17, 14.163], [8.708, 6.203, 15.086], [4.35, 6.202, 15.086], [0.002, 10.525, 15.316], [4.36, 10.525, 15.316], [4.356, 13.061, 16.362], [-0.002, 13.061, 16.362], [2.159, 1.775, 16.652], [6.517, 1.775, 16.652], [8.694, 3.476, 16.63], [4.336, 3.476, 16.629], [6.531, 6.949, 16.737], [2.173, 6.949, 16.737], [2.184, 9.854, 16.888], [6.543, 9.854, 16.888], [4.352, 5.931, 18.127], [8.71, 5.931, 18.127], [2.202, 12.418, 18.185], [6.56, 12.418, 18.185], [0.001, 8.317, 19.596], [4.359, 8.317, 19.596], [2.163, 1.874, 19.509], [6.521, 1.874, 19.509], [2.172, 10.106, 19.769], [6.531, 10.106, 19.769], [4.338, 3.695, 19.864], [-0.02, 3.695, 19.864], [0.01, 11.901, 20.032], [4.368, 11.901, 20.032], [2.164, 5.411, 19.975], [6.522, 5.411, 19.975], [4.348, 1.328, 21.277], [-0.01, 1.328, 21.277], [6.542, 7.844, 21.419], [2.184, 7.844, 21.419], [2.238, 10.325, 22.727], [6.596, 10.325, 22.727], [4.319, 3.694, 22.866], [-0.039, 3.694, 22.866], [4.4, 12.123, 22.96], [0.042, 12.123, 22.96], [6.514, 5.473, 22.925], [2.156, 5.473, 22.925]]}}, {"contact_face": "(10-11)", "contact_strains_percent": [5.5, 2.0], "area_angstrom2": 95.0, "formula": "Al25Au27Ga21Sb40Sn25", "electron_barrier_eV": 0.66, "hole_barrier_eV": 0.19, "interface_energy_J_per_m2": 0.45, "k_mesh": [4, 4, 1], "largest_force_eV_per_angstrom": 0.058, "relaxation_settled": true, "thickest_mixed_layer_angstrom": 0.0, "contact_atoms": 52, "contact_atoms_over_3.6_angstrom_from_the_semiconductors": 30, "structure_from_the_learned_potential": {"lattice_angstrom": [[4.358, 8.716, 0.0], [-8.716, 4.358, 0.0], [3.432, 0.839, 38.912]], "species": ["Au", "Au", "Au", "Sn", "Sn", "Sn", "Sn", "Sn", "Sn", "Au", "Au", "Au", "Au", "Au", "Au", "Sn", "Al", "Al", "Al", "Al", "Al", "Sb", "Sb", "Sb", "Sb", "Sb", "Ga", "Ga", "Ga", "Ga", "Ga", "Sb", "Sb", "Sb", "Sb", "Sb", "Al", "Al", "Al", "Al", "Al", "Sb", "Sb", "Sb", "Sb", "Sb", "Ga", "Ga", "Ga", "Ga", "Ga", "Sb", "Sb", "Sb", "Sb", "Sb", "Al", "Al", "Al", "Al", "Al", "Sb", "Sb", "Sb", "Sb", "Sb", "Ga", "Ga", "Ga", "Ga", "Ga", "Sb", "Sb", "Sb", "Sb", "Sb", "Al", "Al", "Al", "Al", "Al", "Sb", "Sb", "Sb", "Sb", "Sb", "Ga", "Ga", "Ga", "Ga", "Ga", "Sb", "Sb", "Sb", "Sb", "Sb", "Al", "Al", "Al", "Al", "Al", "Ga", "Au", "Au", "Au", "Au", "Sn", "Sn", "Au", "Au", "Sn", "Sn", "Sn", "Au", "Sn", "Au", "Au", "Sn", "Sn", "Sn", "Au", "Au", "Au", "Sn", "Sn", "Sn", "Au", "Au", "Au", "Sn", "Sn", "Sn", "Au", "Au", "Au", "Sn", "Sn", "Sn"], "cartesian_positions_angstrom": [[-2.623, 11.358, -15.233], [1.8, 5.518, -15.144], [-2.684, 4.172, -15.223], [0.281, 7.914, -13.71], [-8.25, 5.038, -13.605], [-4.695, 6.742, -13.558], [-0.602, 10.833, -13.461], [-4.75, 10.658, -13.509], [-0.069, 4.405, -13.386], [-1.957, 2.316, -13.295], [-1.952, 6.418, -13.149], [-5.954, 4.48, -12.21], [2.574, 8.396, -12.252], [-2.935, 9.012, -12.191], [-6.259, 8.661, -12.22], [-3.228, 4.352, -11.701], [-2.216, 11.043, -10.856], [-6.52, 6.568, -10.837], [-2.18, 1.718, -10.783], [2.16, 6.408, -10.802], [-2.199, 7.089, -10.718], [-0.001, 2.168, -9.276], [-0.028, 10.824, -9.254], [-0.02, 6.555, -9.253], [-4.377, 10.933, -9.232], [-4.373, 6.568, -9.193], [-4.343, 4.323, -7.711], [-4.352, 8.763, -7.684], [-0.002, 0.018, -7.697], [-0.023, 4.352, -7.724], [0.001, 8.697, -7.675], [-6.537, 4.358, -6.152], [2.179, 4.358, -6.152], [2.179, 8.716, -6.152], [-2.179, 4.358, -6.152], [-2.179, 8.716, -6.152], [-2.179, 10.896, -4.608], [-6.537, 6.537, -4.608], [2.179, 6.537, -4.608], [-2.179, 2.179, -4.608], [-2.179, 6.537, -4.608], [-4.358, 2.179, -3.064], [-4.358, 6.537, -3.064], [-4.358, 10.896, -3.064], [-0.0, 2.179, -3.064], [-0.0, 6.537, -3.064], [-4.358, 4.358, -1.532], [-4.358, 8.716, -1.532], [0.0, 0.0, -1.532], [-0.0, 4.358, -1.532], [-0.0, 8.716, -1.532], [-6.537, 4.358, 0.0], [2.179, 4.358, 0.0], [2.179, 8.716, 0.0], [-2.179, 4.358, 0.0], [-2.179, 8.716, 0.0], [-2.179, 10.896, 1.544], [-6.537, 6.537, 1.544], [2.179, 6.537, 1.544], [-2.179, 2.179, 1.544], [-2.179, 6.537, 1.544], [-4.358, 2.179, 3.088], [-4.358, 6.537, 3.088], [-4.358, 10.896, 3.088], [-0.0, 2.179, 3.088], [-0.0, 6.537, 3.088], [-4.358, 4.358, 4.62], [-4.358, 8.716, 4.62], [0.0, 0.0, 4.62], [-0.0, 4.358, 4.62], [-0.0, 8.716, 4.62], [-6.537, 4.358, 6.152], [2.179, 4.358, 6.152], [2.179, 8.716, 6.152], [-2.179, 4.358, 6.152], [-2.179, 8.716, 6.152], [-2.2, 10.895, 7.69], [-6.539, 6.537, 7.686], [2.192, 6.538, 7.701], [-2.205, 2.18, 7.696], [-2.168, 6.534, 7.695], [-0.008, 2.165, 9.213], [-4.358, 6.544, 9.22], [-0.035, 10.891, 9.239], [0.012, 6.524, 9.242], [-4.353, 10.895, 9.266], [-4.412, 4.369, 10.758], [0.033, 4.324, 10.766], [-0.023, 8.71, 10.778], [-0.022, 0.017, 10.794], [-4.323, 8.701, 10.795], [-2.198, 4.337, 12.224], [2.143, 8.72, 12.332], [-6.5, 8.682, 12.33], [-6.572, 4.462, 12.348], [-2.156, 8.659, 12.368], [-2.308, 10.924, 13.781], [2.136, 6.518, 13.85], [-2.118, 2.196, 13.846], [-2.162, 6.411, 13.914], [-6.453, 6.607, 14.062], [-4.406, 3.319, 14.832], [-0.028, 2.97, 15.064], [0.012, 5.878, 15.147], [-4.421, 10.873, 15.163], [-4.236, 5.836, 15.321], [-0.33, 0.38, 16.035], [-3.772, 8.388, 16.234], [-1.725, 10.568, 16.296], [-2.852, 1.815, 16.329], [-0.266, 8.209, 16.56], [-1.992, 4.538, 16.621], [2.22, 5.642, 16.808], [-6.454, 7.221, 16.738], [-6.215, 4.523, 17.084], [2.149, 8.393, 18.073], [-2.331, 7.021, 18.178], [-3.192, 9.426, 19.321], [-3.166, 2.176, 19.19], [1.213, 3.553, 19.185], [-5.878, 3.114, 19.351], [-1.471, 4.605, 19.401], [2.798, 6.059, 19.533], [-4.238, 12.783, 19.661], [-4.245, 5.558, 19.728], [0.087, 7.074, 19.788], [-5.316, 8.03, 20.908], [-0.822, 9.542, 20.926], [-0.748, 2.219, 20.726], [-5.999, 3.464, 22.166], [-1.614, 4.878, 22.183], [2.793, 6.412, 22.287], [-4.377, 5.959, 22.561], [0.033, 7.517, 22.767], [-0.014, 0.148, 22.509], [-7.17, 6.851, 22.728], [-2.805, 8.317, 22.605], [1.623, 9.854, 22.511]]}, "structure_relaxed_in_r2scan": {"lattice_angstrom": [[4.358, 8.716, 0.0], [-8.716, 4.358, 0.0], [3.439, 0.892, 38.921]], "species": ["Au", "Au", "Au", "Sn", "Sn", "Sn", "Sn", "Sn", "Sn", "Au", "Au", "Au", "Au", "Au", "Au", "Sn", "Al", "Al", "Al", "Al", "Al", "Sb", "Sb", "Sb", "Sb", "Sb", "Ga", "Ga", "Ga", "Ga", "Ga", "Sb", "Sb", "Sb", "Sb", "Sb", "Al", "Al", "Al", "Al", "Al", "Sb", "Sb", "Sb", "Sb", "Sb", "Ga", "Ga", "Ga", "Ga", "Ga", "Sb", "Sb", "Sb", "Sb", "Sb", "Al", "Al", "Al", "Al", "Al", "Sb", "Sb", "Sb", "Sb", "Sb", "Ga", "Ga", "Ga", "Ga", "Ga", "Sb", "Sb", "Sb", "Sb", "Sb", "Al", "Al", "Al", "Al", "Al", "Sb", "Sb", "Sb", "Sb", "Sb", "Ga", "Ga", "Ga", "Ga", "Ga", "Sb", "Sb", "Sb", "Sb", "Sb", "Al", "Al", "Al", "Al", "Al", "Ga", "Au", "Au", "Au", "Au", "Sn", "Sn", "Au", "Au", "Sn", "Sn", "Sn", "Au", "Sn", "Au", "Au", "Sn", "Sn", "Sn", "Au", "Au", "Au", "Sn", "Sn", "Sn", "Au", "Au", "Au", "Sn", "Sn", "Sn", "Au", "Au", "Au", "Sn", "Sn", "Sn"], "cartesian_positions_angstrom": [[-2.583, 11.338, -15.255], [1.811, 5.533, -15.147], [-2.61, 4.156, -15.225], [0.325, 7.88, -13.722], [-8.262, 5.002, -13.61], [-4.666, 6.733, -13.586], [-0.624, 10.766, -13.437], [-4.722, 10.653, -13.515], [-0.052, 4.381, -13.389], [-1.972, 2.343, -13.241], [-1.934, 6.388, -13.184], [-5.945, 4.483, -12.212], [2.59, 8.405, -12.212], [-2.851, 8.988, -12.21], [-6.244, 8.663, -12.243], [-3.242, 4.344, -11.658], [-2.206, 11.028, -10.86], [-6.508, 6.582, -10.845], [-2.185, 1.709, -10.748], [2.157, 6.4, -10.806], [-2.25, 7.015, -10.724], [0.001, 2.173, -9.272], [-0.037, 10.831, -9.228], [-0.039, 6.544, -9.266], [-4.369, 10.944, -9.228], [-4.399, 6.604, -9.159], [-4.347, 4.343, -7.701], [-4.357, 8.787, -7.659], [0.005, 0.029, -7.686], [-0.023, 4.352, -7.716], [0.003, 8.682, -7.669], [-6.537, 4.358, -6.152], [2.179, 4.358, -6.152], [2.179, 8.716, -6.152], [-2.179, 4.358, -6.152], [-2.179, 8.716, -6.152], [-2.179, 10.896, -4.608], [-6.537, 6.537, -4.608], [2.179, 6.537, -4.608], [-2.179, 2.179, -4.608], [-2.179, 6.537, -4.608], [-4.358, 2.179, -3.064], [-4.358, 6.537, -3.064], [-4.358, 10.896, -3.064], [0.0, 2.179, -3.064], [0.0, 6.537, -3.064], [-4.358, 4.358, -1.532], [-4.358, 8.716, -1.532], [0.0, 0.0, -1.532], [0.0, 4.358, -1.532], [0.0, 8.716, -1.532], [-6.537, 4.358, 0.0], [2.179, 4.358, 0.0], [2.179, 8.716, 0.0], [-2.179, 4.358, 0.0], [-2.179, 8.716, 0.0], [-2.179, 10.896, 1.544], [-6.537, 6.537, 1.544], [2.179, 6.537, 1.544], [-2.179, 2.179, 1.544], [-2.179, 6.537, 1.544], [-4.358, 2.179, 3.088], [-4.358, 6.537, 3.088], [-4.358, 10.896, 3.088], [0.0, 2.179, 3.088], [0.0, 6.537, 3.088], [-4.358, 4.358, 4.62], [-4.358, 8.716, 4.62], [0.0, 0.0, 4.62], [0.0, 4.358, 4.62], [0.0, 8.716, 4.62], [-6.537, 4.358, 6.152], [2.179, 4.358, 6.152], [2.179, 8.716, 6.152], [-2.179, 4.358, 6.152], [-2.179, 8.716, 6.152], [-2.192, 10.896, 7.696], [-6.535, 6.536, 7.69], [2.193, 6.536, 7.703], [-2.197, 2.183, 7.695], [-2.162, 6.535, 7.698], [-0.007, 2.173, 9.217], [-4.35, 6.545, 9.223], [-0.021, 10.894, 9.242], [0.02, 6.524, 9.251], [-4.351, 10.894, 9.265], [-4.395, 4.371, 10.753], [0.044, 4.325, 10.769], [-0.016, 8.713, 10.768], [-0.03, 0.02, 10.776], [-4.316, 8.701, 10.786], [-2.181, 4.342, 12.234], [2.15, 8.728, 12.328], [-6.492, 8.677, 12.328], [-6.574, 4.474, 12.309], [-2.145, 8.661, 12.347], [-2.299, 10.939, 13.73], [2.146, 6.521, 13.847], [-2.08, 2.193, 13.861], [-2.153, 6.427, 13.935], [-6.436, 6.586, 14.044], [-4.412, 3.319, 14.83], [0.008, 2.967, 15.073], [0.029, 5.865, 15.141], [-4.394, 10.853, 15.119], [-4.228, 5.821, 15.313], [-0.335, 0.361, 16.044], [-3.712, 8.367, 16.23], [-1.729, 10.577, 16.257], [-2.891, 1.781, 16.299], [-0.251, 8.213, 16.503], [-1.975, 4.511, 16.644], [2.274, 5.618, 16.822], [-6.41, 7.201, 16.723], [-6.28, 4.51, 17.173], [2.129, 8.394, 18.07], [-2.243, 7.035, 18.189], [-3.209, 9.382, 19.362], [-3.169, 2.165, 19.194], [1.224, 3.556, 19.173], [-5.907, 3.05, 19.386], [-1.516, 4.613, 19.444], [2.783, 6.08, 19.544], [-4.252, 12.819, 19.652], [-4.273, 5.573, 19.68], [0.096, 7.08, 19.821], [-5.294, 8.046, 20.912], [-0.847, 9.558, 21.008], [-0.766, 2.263, 20.751], [-5.993, 3.508, 22.176], [-1.573, 4.925, 22.217], [2.81, 6.411, 22.288], [-4.42, 5.944, 22.544], [-0.063, 7.471, 22.723], [-0.043, 0.17, 22.502], [-7.192, 6.897, 22.75], [-2.89, 8.329, 22.669], [1.6, 9.835, 22.562]]}}], "notes_on_the_results": {"notes": ["the search could add or remove atoms at the chemical potentials given, as if from a reservoir, and the interface energy includes what that gained; had the two crystals been their only source, with pure elements left over or the alloy's proportions shifted, the same cells would give 0.58 J/m², or less if those elements reacted in turn", "along (001) this ordered alloy is a stack of pure planes, and the search tried only three of each face's four endings, so which parent compound's layer meets the contact, and a surplus of up to a plane, may come from that limit or from only a slight preference"]}, "run_times": ["structure search with the learned potential PET-MAD, 2 runs (141 to 178 atoms): 674 to 782 s each on 16 vCPUs (AMD EPYC, Intel Xeon).", "r²SCAN relaxation in our DFT code (178 atoms): 132 s on 60 vCPUs (Intel Xeon).", "r²SCAN single point in our DFT code (178 atoms): 396 s on 60 vCPUs (AMD EPYC).", "structure search with the learned potential PET-MAD (138 atoms): 927 s on 16 vCPUs (Intel Xeon).", "r²SCAN relaxation of a contact's cell in our DFT code (138 atoms): 265 s on 16 vCPUs (AMD EPYC).", "r²SCAN single point of a contact's cell in our DFT code (138 atoms): 208 s on 32 vCPUs (Intel Xeon).", "r²SCAN single point of the bulk semiconductor in our DFT code (4 atoms): 7 s on 16 vCPUs (Intel Xeon).", "r²SCAN single points of the bulk references in our DFT code, 6 runs (1 to 4 atoms): 4 to 9 s each on 8 vCPUs (AMD EPYC).", "r²SCAN single points of the bulk references in our DFT code (1 atoms): 5 s on 16 vCPUs (AMD EPYC)."]}